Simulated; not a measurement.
{"formula": "MgNiGeO4", "space_group": "Imma", "property": "refractive index and optical absorption", "method": {"name": "r²SCAN+U by independent particles, moved to HSE06's gap, without excitons, local fields, phonons or spin–orbit coupling", "program": "dft", "known_error": "We have no test on magnets, and in our tests on 54 other crystals with direct gaps over 1.2 eV, it missed the refractive index measured below the gap by 3% on average."}, "notes": ["In a magnet one shift for all transitions is crude, and those within an ion's own shell, which colour many such crystals, are missing.", "The onsets share the error of HSE06's gap. In our tests on 44 magnetic insulators of 3d metals, HSE06 missed the measured gap, mostly an edge of absorption, by 0.7 eV on average, and was usually too wide.", "The remaining notes are on the crystal's structure and ground state.", "In our tests on oxides of divalent Mn or Ni, the gap in r²SCAN with a U was mostly too narrow, by up to 1.8 eV.", "r²SCAN+U can choose the wrong magnetic order, or give one to a crystal that really has none."], "structure": {"cell": {"a": 5.808, "b": 5.851, "c": 8.236}, "sites": [["Mg", "4a", 0, 0, 0], ["Ni", "4c", 0.25, 0.25, 0.25], ["Ge", "4e", 0, 0.25, 0.6227], ["O", "8h", 0, 0.0024, 0.749], ["O", "8i", 0.2488, 0.25, 0]], "relaxed_in": "r²SCAN+U (U = 2.4 eV on Ni)", "starting_structure": "a calculated one from the Alexandria database"}, "values": {"refractive_index_at_long_wavelengths": 1.87, "electronic_permittivity": 3.49, "refractive_index_at_589_nm": 1.9, "refractive_index_at_589_nm_by_polarisation": {"along a": 1.89, "along b": 1.91, "along c": 1.9}, "birefringence_at_long_wavelengths": 0.017, "birefringence_at_589_nm": 0.02, "abbe_number": 40, "onset_of_direct_absorption_at_1_per_μm_eV": 5.08, "onset_above_band_gap_eV": 0.91, "onset_of_direct_absorption_at_10_per_μm_eV": 5.34, "direct_absorption_at_589_nm_per_μm": 0, "efficiency_of_an_ideal_solar_cell_0.5_μm_thick_by_direct_absorption_percent": 0.0}, "ground_state": {"method": "r²SCAN+U", "program": "dft", "energy_above_hull_meV_per_atom": 0, "magnetic_order": "antiferromagnetic"}, "notes_on_the_results": {"notes": ["Every transition is moved up by 1.08 eV, which makes the least direct gap 4.17 eV, as in HSE06. That is also its band gap.", "The transition across r²SCAN+U's least direct gap is forbidden or nearly so: its Kane energy 2|p|²/m is under 0.01 eV. The first transition at that point whose mean Kane energy is 1 eV or more lies 1.11 eV higher.", "Direct absorption that is under 1 per μm, but can still matter in a thick piece, begins at the least direct gap of 4.17 eV.", "Some polarisation reaches 1 per μm at 4.99 eV, and at 5.13 eV all of them do, a spread of 0.15 eV. By axis, it is first reached at 4.99 eV along a, 5.06 eV along b and 5.13 eV along c.", "Up to 11 eV, the mean ε₂, smoothed, has peaks of 2.6 at 7.1 eV and 2.2 at 9.0 eV."]}, "run_times": {"this_property": ["HSE06 single point with band energies (28 atoms, 24 k-points, bands at 4 k-points, spin-polarised): 63 s on 16 vCPUs (AMD EPYC).", "r²SCAN+U single point with independent-particle optics, 2 runs (28 atoms, 150 k-points, spin-polarised): 64 s (1 k-point for the optics, 60 empty bands) and 23 min (89 empty bands) on 16 vCPUs (AMD EPYC).", "Together these used 6.7 vCPU-hours."]}}